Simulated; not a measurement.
{"formula": "Cu3Au6Ga2", "space_group": "P-1", "property": "electric field gradients and quadrupole couplings", "method": {"name": "r²SCAN", "program": "dft", "known_error": "These runs use's own PAW data, which differ from the ground state's."}, "notes": ["The gradients are for atoms at rest. Vzz is the tensor's principal value of largest size. A coupling is the size of eQVzz/h, for the isotope's tabulated quadrupole moment Q (Stone, IAEA, INDC(NDS)-0833, 2021). A site's number counts its element's sites in the structure's order.", "Spin–orbit coupling is left out, which can move the gradients at and beside Au. In our tests it moved some heavy elements' by next to nothing, and Bi's in Bi₂Se₃ by over half."], "caution": "Some of these results are doubtful; see the notes after them.", "structure": {"cell": {"a": 4.913, "b": 6.182, "c": 6.505, "alpha": 107.92, "beta": 108.21, "gamma": 97.57}, "sites": [["Cu", "1a", 0, 0, 0], ["Cu", "2i", 0.2843, 0.4513, 0.1005], ["Au", "2i", 0.1615, 0.6062, 0.7482], ["Au", "2i", 0.3771, 0.2601, 0.435], ["Au", "2i", 0.3865, 0.0883, 0.8073], ["Ga", "2i", 0.1245, 0.8082, 0.3108]], "relaxed_in": "r²SCAN", "starting_structure": "a calculated one from the Alexandria database"}, "values": {"sites": {"Cu1": {"Vzz_1e21_V_per_m2": 2.9, "asymmetry": 0.18, "isotope": "63Cu", "quadrupole_coupling_size_MHz": 15.4, "highest_NQR_line_MHz": 7.76}, "Cu2": {"Vzz_1e21_V_per_m2": -1.47, "asymmetry": 0.88, "isotope": "63Cu", "quadrupole_coupling_size_MHz": 7.83, "highest_NQR_line_MHz": 4.39}, "Au1": {"Vzz_1e21_V_per_m2": -4.17, "asymmetry": 0.91, "Vzz_axis": "along a", "isotope": "197Au", "quadrupole_coupling_size_MHz": 55.1, "highest_NQR_line_MHz": 31.2}, "Au2": {"Vzz_1e21_V_per_m2": 7.68, "asymmetry": 0.88, "Vzz_axis": "at 53° to its shortest bond (to Ga)", "isotope": "197Au", "quadrupole_coupling_size_MHz": 102, "highest_NQR_line_MHz": 56.9}, "Au3": {"Vzz_1e21_V_per_m2": 6.48, "asymmetry": 0.74, "Vzz_axis": "at 36° to its shortest bond (to Ga)", "isotope": "197Au", "quadrupole_coupling_size_MHz": 85.7, "highest_NQR_line_MHz": 46.6}, "Ga": {"Vzz_1e21_V_per_m2": 7.1, "asymmetry": 0.26, "isotope": "69Ga", "quadrupole_coupling_size_MHz": 29.4, "highest_NQR_line_MHz": 14.8}}}, "ground_state": {"method": "r²SCAN", "program": "dft", "energy_above_hull_meV_per_atom": 41, "magnetic_order": "none"}, "notes_on_the_results": {"notes": ["By Löwdin's projections in the DFT code, Au1's d orbitals hold 9.73 electrons, and dxy + dx²−y² − (dxz + dyz)/2 − dz² is −0.01, with z along the axis of Vzz; Au2's d orbitals hold 9.70 electrons, and dxy + dx²−y² − (dxz + dyz)/2 − dz² is −0.02, with z along the axis of Vzz; Au3's d orbitals hold 9.69 electrons, and dxy + dx²−y² − (dxz + dyz)/2 − dz² is +0.01, with z along the axis of Vzz. These counts move charge from anions to cations, so they compare only between sites with like neighbours, and to about 0.03 electron. A positive imbalance makes Vzz more positive, but uneven p orbitals, which aren't counted, often outweigh it.", "The gradient at Au1, Au2 and Au3 is less sure than the known error says. Those of linear gold(I) were 11 to 38% too small, and those of square-planar gold(III) up to 1.9 mm/s off, most of all where the measured one is near zero.", "At Cu1, Cu2 and Ga, a coarser mesh of k-points may change the gradient by up to a quarter, or by 0.04 × 10²¹ V/m² where it is small.", "Where the asymmetry is near 1, Vzz's sign and axis say little."]}, "run_times": {"this_property": ["r²SCAN single point with electric field gradients (11 atoms, 1,170 k-points): 88 s on 16 vCPUs (Intel Xeon).", "r²SCAN single point with electric field gradients on a coarser k-mesh as a check (11 atoms, 560 k-points): 45 s on 16 vCPUs (Intel Xeon).", "r²SCAN single point (11 atoms, 560 k-points): 56 s on 16 vCPUs (AMD EPYC).", "Together these used 50 vCPU-minutes."]}}